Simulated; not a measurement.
{"formula": "Pt2ZrIn", "space_group": "Fm-3m", "property": "relaxed structure and formation energy", "method": {"name": "r²SCAN", "program": "our DFT code", "known_error": "On alloys and other crystals with few anions or none in our tests, it missed measured formation enthalpies by 0.05 eV per atom and volumes by 1.5% on average. Its competing phases and elements may have used one too. Put on one zero, their energies agreed within 0.13 meV per atom in nine of ten, but about one magnetic run in fifty ended in another state."}, "notes": ["A learned potential took the relaxation's first steps, and DFT finished it. No distortion of lower symmetry was looked for, except any that an order of spins or orbitals brings, so the crystal may be unstable against one.", "The values with spin–orbit coupling rest on a further run, with no atom moved. All the others leave it out. In our tests on six compounds, our DFT code and VASP differed by 0.01 eV per atom on average in the coupling's effect on the formation energy.", "The hull is built from a list of measured and predicted phases of these elements, in the same method. Most of those were relaxed by a learned potential and then loosely by DFT, which in a few left the potential's cell as it was.", "In our tests the cohesive energies of 22 transition metals missed by 0.4 eV per atom on average, and a compound carries its elements' errors in proportion.", "The states at the Fermi level are averaged over about 0.1 eV.", "The formation energy is relative to fcc Pt, ω-Zr (lower in r²SCAN than its usual form) and tetragonal In.", "Our list of phases has no other structure of this formula, so none was compared."], "structure": {"cell": {"a": 6.614}, "sites": [["Pt", "8c", 0.25, 0.25, 0.25], ["Zr", "4a", 0, 0, 0], ["In", "4b", 0.5, 0.5, 0.5]], "relaxed_in": "r²SCAN", "before_relaxation": {"source": "a calculated one from the Materials Project", "space_group": "Fm-3m", "cell": {"a": 6.667}, "sites": [["Pt", "8c", 0.25, 0.25, 0.25], ["Zr", "4a", 0, 0, 0], ["In", "4b", 0.5, 0.5, 0.5]]}}, "values": {"formation_energy_eV_per_atom": -0.91, "energy_above_hull_meV_per_atom": 58, "cohesive_energy_eV_per_atom": 5.77, "band_gap_eV": 0.0, "states_at_fermi_level_per_eV_per_atom": 0.52, "unenhanced_sommerfeld_coefficient_mJ_per_K2_per_mol_of_atoms": 1.23, "density_g_per_cm3": 13.69, "volume_Å3_per_atom": 18.08, "magnetic_order": "none", "formation_energy_with_spin_orbit_eV_per_atom": -0.878, "band_gap_with_spin_orbit_eV": 0.0, "states_at_fermi_level_with_spin_orbit_per_eV_per_atom": 0.54, "dimensions_of_bonding": 3, "is_polar": false, "nearest_neighbours_Å": {"Pt–In": 2.86, "Pt–Zr": 2.86}, "neighbours": {"Pt": "4 Zr at 2.86 Å, 4 In at 2.86 Å and 6 Pt at 3.31 Å", "Zr": "8 Pt at 2.86 Å and 6 In at 3.31 Å", "In": "8 Pt at 2.86 Å and 6 Zr at 3.31 Å"}, "lowest_mixture_of_other_formulas": [{"formula": "Zr2Pt2In", "space_group": "P4_2/mnm", "share_of_atoms": 0.417, "formation_energy_eV_per_atom": -1.063, "structure_is_from": "our own calculations"}, {"formula": "ZrPt3", "space_group": "P6_3/mmc", "share_of_atoms": 0.333, "formation_energy_eV_per_atom": -1.119, "structure_is_from": "the Materials Project"}, {"formula": "PtIn2", "space_group": "Fm-3m", "share_of_atoms": 0.25, "formation_energy_eV_per_atom": -0.608, "structure_is_from": "the Materials Project"}], "energy_above_that_mixture_meV_per_atom": 58}, "notes_on_the_results": {"notes": ["The relaxed crystal is itself among the listed phases, one from the Materials Project, and the Materials Project or the COD lists a sample in its space group.", "No lower state came from starting with parallel or opposed spins."]}, "run_times": {"relaxation_and_ground_state": ["The learned potential PET-MAD, first guess at the structure, which DFT may not use (4 atoms): 9 s on 4 vCPUs (AMD EPYC).", "Our DFT code, r²SCAN single point, 8 runs: from 4 s (4 atoms, 432 k-points, light settings) to 18 s (8 atoms, 256 k-points, spin-polarised, light settings) on 4 vCPUs (AMD EPYC), summing to 67 s.", "Our DFT code, r²SCAN relaxation, 2 runs (4 atoms, 4 steps): 6 s (8×8×8 k-mesh) and 9 s (14×14×14 k-mesh) on 4 vCPUs (AMD EPYC).", "Our DFT code, r²SCAN single point with band energies (4 atoms, 9×9×9 k-mesh, bands at 108 k-points): 7 s on 4 vCPUs (AMD EPYC).", "Our DFT code, r²SCAN single point with density of states (4 atoms, 12×12×12 k-mesh): 9 s on 4 vCPUs (AMD EPYC).", "Our DFT code, r²SCAN+SOC single point with density of states (4 atoms, 12×12×12 k-mesh): 6 s on 16 vCPUs (AMD EPYC).", "Together these used 8.7 vCPU-minutes."]}}